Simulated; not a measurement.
{"material": "amorphous Ti₇₀Ca₂₄W₆", "nominal_atomic_percent": {"Ca": 24.0, "Ti": 70.0, "W": 6.0}, "how_its_cells_were_made": "The learned potential PET-MAD-S 1.6 cooled 6 melts of about 100 atoms (starting temperature 1700 to 1800 K) at 19 to 20 K/ps, with its pressure corrected to DFT's, to 45% of their starting temperature, and then to 300 K in a few ps. VASP, in r²SCAN at one k-point, without spin, then relaxed each glass's atoms and volume at 0 K. So fast a quench leaves more disorder than a real glass has, and the composition may really crystallise or unmix.", "caution": "Some of these results are doubtful; see the notes after them.", "cell": "Number 2 of 6. One cell's values scatter about the glass's.", "atoms_in_the_cell": {"Ca": 24, "Ti": 70, "W": 6}, "structure": {"method": "A learned potential's quench, relaxed in r²SCAN by VASP.", "cubic_cell_side_angstrom": 13.136, "positions_angstrom": {"Ca": [[5.3, 6.79, 2.61], [1.98, 6.89, 0.43], [12.03, 6.04, 11.96], [5.89, 2.75, 12.88], [1.83, 12.44, 12.47], [2.26, 10.37, 2.38], [5.11, 0.05, 2.41], [6.97, 3.48, 3.28], [12.19, 1.91, 11.71], [4.58, 0.43, 10.53], [4.95, 6.05, 11.66], [10.16, 8.71, 0.43], [8.55, 5.01, 12.3], [1.41, 0.87, 2.47], [9.29, 1.74, 0.87], [7.21, 12.19, 12.5], [12.46, 3.82, 1.92], [6.67, 9.81, 1.9], [4.0, 9.62, 12.24], [2.23, 3.03, 12.43], [9.44, 5.96, 2.47], [12.74, 7.69, 2.86], [7.57, 8.68, 11.64], [3.34, 3.84, 2.58]], "Ti": [[9.99, 2.66, 4.36], [9.89, 9.45, 3.47], [0.02, 12.73, 4.96], [7.48, 12.3, 9.36], [1.27, 5.36, 4.61], [5.46, 3.5, 7.31], [8.18, 4.16, 7.4], [1.73, 5.26, 10.16], [4.89, 5.97, 8.04], [2.81, 7.84, 9.58], [1.36, 12.19, 7.35], [7.95, 7.93, 4.6], [1.45, 0.32, 9.5], [12.28, 4.08, 9.38], [6.61, 5.65, 5.74], [12.21, 11.0, 2.66], [9.18, 1.13, 10.69], [4.17, 3.6, 9.73], [9.59, 3.95, 9.61], [5.29, 7.81, 5.73], [13.13, 7.43, 6.13], [8.99, 1.42, 8.13], [8.57, 9.68, 8.92], [7.64, 10.7, 4.52], [2.33, 6.96, 7.07], [5.43, 10.51, 9.51], [11.96, 12.83, 0.66], [2.97, 13.0, 5.31], [6.14, 0.95, 7.71], [11.73, 11.62, 7.33], [1.91, 10.38, 5.52], [8.45, 12.23, 6.69], [13.08, 6.86, 8.95], [9.97, 12.1, 9.14], [0.2, 4.55, 6.98], [11.11, 9.36, 10.64], [9.85, 7.08, 9.79], [8.48, 0.24, 3.81], [5.93, 8.15, 8.98], [11.2, 8.79, 7.97], [0.72, 8.85, 10.89], [4.64, 10.18, 4.74], [12.73, 11.45, 10.14], [1.48, 2.69, 9.41], [12.27, 9.86, 5.38], [9.25, 5.21, 5.34], [4.28, 12.05, 7.65], [8.28, 7.4, 7.29], [2.46, 10.76, 9.56], [12.58, 10.33, 12.82], [3.85, 9.41, 7.42], [0.76, 9.37, 8.15], [3.37, 1.48, 7.64], [9.73, 11.71, 1.74], [10.8, 5.82, 7.6], [11.77, 1.0, 8.81], [11.21, 0.49, 3.05], [2.74, 4.32, 7.72], [2.73, 7.89, 4.56], [7.01, 2.9, 9.75], [7.71, 1.84, 5.77], [5.93, 12.56, 5.37], [6.61, 10.05, 6.98], [2.22, 2.66, 5.38], [10.87, 3.22, 6.97], [3.87, 5.25, 5.48], [7.33, 5.73, 9.4], [10.31, 11.66, 11.85], [12.65, 2.6, 4.89], [4.84, 1.91, 5.27]], "W": [[0.49, 1.61, 7.07], [11.76, 5.11, 4.92], [10.43, 11.69, 4.68], [10.76, 0.72, 6.06], [9.45, 9.78, 6.27], [10.58, 7.53, 5.32]]}}, "density": {"method": "The volume that VASP's r²SCAN gave after the learned potential's quench.", "known_error": "Against 31 measured amorphous metals it was 3% high on average, and its root-mean-square error in a change was 9%.", "g_per_cm3": 3.97}, "resistivity": {"method": "Calculated by the Kubo–Greenwood formula, in r²SCAN without spin, by our plane-wave PAW DFT code, at 500 eV on a shifted 3×3×3 mesh. The formula's delta function is broadened to a half-width of 0.1 eV at 1/e of its height. The conductivity is averaged over the axes. The structure is VASP's relaxed one, with no thermal motion, so the temperature enters only by the Fermi function. Spin–orbit coupling, localisation beyond the cell, and a real sample's impurities, voids and surfaces are left out.", "known_error": "It narrowly missed our bar on 93 measured amorphous metals with under 40% of Mn, Fe and Co. It was about 10% low on average, and the root-mean-square error of the logarithm was 26% (32% among films), against 53% for one constant. By a split made afterwards, the 71 that are based on transition metals give 21% against 28%, with 83% of clearly different pairs in the right order, where our bar is 85%. All ten that measure over 300 µΩ cm came out at 0.4 to 0.7 of that. Only one of the 93 held nitrogen, and none was a boride or phosphide of an early transition metal.", "at_300_k_microohm_cm": 224.0, "at_other_broadenings_microohm_cm": {"0.05 eV": 224.0, "0.2 eV": 221.0, "0.4 eV": 205.0}, "notes_on_the_results": {"cautions": ["The ten checked alloys that were calculated at over 200 µΩ cm came out at 0.5 to 1.4 of their measured values, and mostly too low."]}}, "density_of_states": {"method": "Our sums over the same levels, in r²SCAN without spin, by our plane-wave PAW DFT code, each broadened by exp(−x²/s²) with s = 0.15 eV, and counting both spins.", "known_error": "It wasn't checked against measurements. A measured Sommerfeld coefficient is larger than the bare one, by the electrons' coupling to vibrations and spins.", "at_the_fermi_level_per_ev_and_atom": 1.2}, "notes_on_the_results": {"caution": ["Some or all of this alloy's cells have partly unmixed, into domains about as wide as a cell. So the values can depend on the cell's size, and needn't be a uniform glass's."]}, "run_times": ["r²SCAN ground state and Kubo–Greenwood sums in our DFT code (100 atoms): 535 s on 16 vCPUs (AMD EPYC)."]}